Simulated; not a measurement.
{"title": "Diffusion of Ta through β-W, by vacancies", "series": ["Guests in β-W, on the host's site", "Ta in elemental metals, on the host's site"], "method": "Plane-wave PAW DFT in our DFT code, in a neutral periodic cell of the ideal crystal, of fixed size, at 0 K, with no zero-point energy or spin–orbit coupling. The learned potential PET-OMat-S 1.0 proposed starting structures, and gives none of the values. r²SCAN relaxed them with quicker settings: a 2×2×2 k-mesh, a smearing of 0.2 eV, coarser grids, larger cores for a host's late metals, and plane waves that fade out around 390 eV. r²SCAN's energies are single points at those structures, on a 5×5×5 mesh (interpolated from a coarser one) with that cutoff at 390 eV and a search for lower electronic and magnetic states, and are extrapolated from a smearing of 0.1 eV to none. PBEsol, RPBE and optB86b-vdW gave single points on the coarse mesh, with spin only where r²SCAN has moments and with those structures stretched to each one's own lattice, and take r²SCAN's correction for the mesh. Tantalum has 13 valence electrons.", "search": "The potential found 16 forms and tried 45 paths between them. r²SCAN then made 21 relaxations, screened the saddles that could matter by single points, and made 8 climbing-image elastic bands, from bent starts. No saddle's vibrations were calculated. The search allows one vacancy, within 5.1 Å of the guest, and at most one host atom on a wrong site, so it leaves out clusters of vacancies. This is diffusion through the perfect lattice, while in a real film grain boundaries are often much faster.", "definitions": "The migration barrier is the highest saddle of the lowest path found on which the guest can travel without end, over the defect's lowest form. The pair has to travel as a whole, so the vacancy must also get round the guest, or leave it and come back. A binding energy is positive where the two attract. The activation energies are the highest saddle over the lone guest on its site, with and without the cost of making the vacancy, and hold at low temperature while few guests are paired. But where a vacancy costs less than the binding energy, most guests on these sites are paired in equilibrium, so the one with equilibrium vacancies counts from the pair, and equals the migration barrier. Clusters aren't allowed for. A guest that prefers another sort of site has to pay that difference too. A removed host atom joins the host. A relaxation volume is by how much the defect would swell a free crystal, and directions are on the conventional cell's three axes.", "known_errors": "Against measurements, the main method's activation energies were 7% off on average (0.23 eV, and at worst 32% too low, for Pt in Pt) for self-diffusion in 9 metals, and 6% off on average (0.22 eV, and at worst 17% too high, for Al in Zr) for 14 solutes in Ni, W, Ti and Zr. Differences between guests in one host were off by 0.28 eV, which is 74% of their mean size, and 10 of the 11 over 0.3 eV had the right sign. That misses our mark for the differences. The barrier wasn't checked apart from the other terms. In tests, a final mesh 1.6 times as dense moved 9 barriers by 0.01 eV on average (0.4% of their size, and 0.03 eV at most), and 21 vacancies' formation energies by 0.03 eV on average (1.4% of their size, and 0.13 eV at most). Cells of twice the size moved 14 barriers by 0.09 eV on average (3.0% of their size, and 0.39 eV at most), and 12 vacancies' formation energies by 0.07 eV on average (2.3% of their size, and 0.29 eV at most). VASP in our DFT code's place moved 7 barriers by 0.01 eV on average (0.3% of their size, and 0.02 eV at most), and 4 vacancies' formation energies by 0.01 eV on average (0.3% of their size, and 0.02 eV at most). The search can miss a lower path or form. Of 53 routes that a test searched again, twice as hard and with other potentials, 4 ended with a saddle or a resting form over 0.1 eV lower, and 2 with one that much higher, by up to 23% of the barrier. Binding energies are less sure in proportion. The denser mesh moved 7 of them by 0.03 eV on average (9% of their size, and 0.06 eV at most), and the larger cells moved 10 by 0.04 eV (10%, and 0.14 eV at most).", "host": {"name": "β-W", "structure": "A15 (the β phase)", "space_group": "Pm-3n (223)", "r²SCAN lattice constants, Å": [5.054, 5.054, 5.054], "r²SCAN bulk modulus, GPa": 314, "supercell": "128 sites, at least 14.29 Å from their images"}, "values": {"migration barrier, eV": {"r²SCAN": 3.28, "PBEsol": 3.05, "RPBE": 3.06, "optB86b-vdW": 2.99}, "vacancy's formation energy, eV": {"r²SCAN": 3.76, "PBEsol": 3.75, "RPBE": 3.47, "optB86b-vdW": 3.61}, "activation energy with equilibrium vacancies, eV": {"r²SCAN": 6.91, "PBEsol": 6.69, "RPBE": 6.4, "optB86b-vdW": 6.5}, "binding energy of the lowest pair, eV": {"r²SCAN": 0.13, "PBEsol": 0.11, "RPBE": 0.13, "optB86b-vdW": 0.1}, "activation energy at a fixed concentration of vacancies, eV": {"r²SCAN": 3.15, "PBEsol": 2.94, "RPBE": 2.93, "optB86b-vdW": 2.89}, "the path's highest hop that moves the guest": {"in which": "the guest moves 2.1 Å", "its top over the lowest pair, eV": {"r²SCAN": 1.2, "PBEsol": 1.06, "RPBE": 1.08, "optB86b-vdW": 1.05}}, "directions": "That barrier is for travel along [1 0 0] or any equivalent. A vacancy that goes further than 5.1 Å from the guest wasn't tried, and might open more directions at that barrier.", "migration barrier in all three dimensions (an upper bound), eV": {"r²SCAN": 3.4, "PBEsol": 3.16, "RPBE": 3.16, "optB86b-vdW": 3.1}, "agreement": "r²SCAN, PBEsol, RPBE and optB86b-vdW put the migration barrier from 2.99 to 3.28 eV, a spread of 9% of r²SCAN's value."}, "rates": {"about": "Each is log₁₀ of a rate in s⁻¹, as ν exp(−E/kT) with that functional's energy. ν is 3.2 THz, the frequency in a sine-shaped well of the limiting hop's r²SCAN height, length and mass. That leaves out the entropy and the number of equivalent hops, which can add two or more decades, and an error of 0.1 eV is 0.75 decades at 400 °C.", "one pair's passages over the highest saddle": {"100 °C": {"r²SCAN": -31.8, "PBEsol": -28.6, "RPBE": -28.8, "optB86b-vdW": -27.8}, "400 °C": {"r²SCAN": -12.0, "PBEsol": -10.3, "RPBE": -10.4, "optB86b-vdW": -9.9}, "800 °C": {"r²SCAN": -2.9, "PBEsol": -1.8, "RPBE": -1.9, "optB86b-vdW": -1.5}}, "one guest atom's, with equilibrium vacancies": {"100 °C": {"r²SCAN": -80.9, "PBEsol": -77.9, "RPBE": -73.9, "optB86b-vdW": -75.3}, "400 °C": {"r²SCAN": -39.3, "PBEsol": -37.6, "RPBE": -35.4, "optB86b-vdW": -36.1}, "800 °C": {"r²SCAN": -20.0, "PBEsol": -18.9, "RPBE": -17.5, "optB86b-vdW": -18.0}}}, "the lowest form, in r²SCAN": {"form": "The guest is on a site of W, 0.21 Å from its centre. Empty site: W (2.3 Å from the guest).", "guest's nearest atoms' distances, Å": {"W": [2.68, 2.76, 2.76, 2.93, 2.93, 3.03, 3.03, 3.03, 3.03, 3.17, 3.17, 3.17, 3.17]}, "guest's Bader charge, e": 1.01, "guest's Bader volume, Å³": 15.3, "guest's moment, μB": 0.0, "relaxation volume, Å³": -4.7, "atoms around the guest (x y z from it, Å)": "W 2.68 0.00 0.00; W -1.11 0.00 2.53; W -1.11 0.00 -2.53; W 1.47 -2.53 0.00; W 1.47 2.53 0.00; W -1.05 -2.54 1.28; W -1.05 -2.54 -1.28; W -1.05 2.54 1.28; W -1.05 2.54 -1.28; W 1.45 -1.26 2.52; W 1.45 1.26 2.52; W 1.45 -1.26 -2.52; W 1.45 1.26 -2.52"}, "the highest saddle, in r²SCAN": {"on a hop in which": "an atom of W moves 2.73 Å", "that atom's nearest atoms' distances, Å": {"W": [2.49, 2.59, 2.66, 2.67, 3.08, 3.18], "Ta": [2.8]}, "guest's nearest atoms' distances, Å": {"W": [2.54, 2.57, 2.79, 2.8, 2.81, 2.84, 3.04, 3.05, 3.05, 3.06, 3.1, 3.19, 3.23]}, "guest's Bader charge, e": 0.73, "guest's Bader volume, Å³": 14.5, "guest's moment, μB": 0.0, "relaxation volume, Å³": -4.0, "atoms around the guest (x y z from it, Å)": "W -2.54 -0.03 -0.13; W 2.57 -0.01 -0.06; W -1.28 -0.02 2.48; W 0.00 -0.80 -2.68; W 1.26 -2.51 -0.13; W 1.29 2.53 -0.05; W -1.24 2.44 -1.33; W 1.27 1.25 2.48; W 1.26 -1.29 2.46; W -1.26 2.52 1.20; W -1.26 -2.56 1.22; W 1.36 1.28 -2.59; W -1.35 -2.64 -1.28"}, "path": {"about": "Energies here are r²SCAN's with the quicker settings, over form A, which is the lowest with the final ones. These hops can be repeated without end, and each round advances the guest by 2.53 Å along [1 0 0] on average.", "forms": {"A": {"energy, eV": 0.0, "form": "The guest is on a site of W, 0.21 Å from its centre. Empty site: W (2.3 Å from the guest)."}, "B": {"energy, eV": 0.62, "form": "The guest is on a site of W, 0.09 Å from its centre. Empty site: W (2.7 Å from the guest)."}, "C": {"energy, eV": 0.33, "form": "The guest is on a site of W, 0.01 Å from its centre. Empty site: W (3.1 Å from the guest)."}, "D": {"energy, eV": 0.16, "form": "The guest is on a site of W, 0.03 Å from its centre. Empty site: W (4.7 Å from the guest)."}}, "hops": [{"from": "A", "to": "B", "in which": "an atom of W moves 2.78 Å", "top, eV": 3.12}, {"from": "B", "to": "C", "in which": "an atom of W moves 2.73 Å", "top, eV": 3.25}, {"from": "C", "to": "D", "in which": "an atom of W moves 2.22 Å", "top, eV": 2.27}, {"from": "D", "to": "B", "in which": "an atom of W moves 2.68 Å", "top, eV": 2.99}, {"from": "B", "to": "A", "in which": "an atom of W moves 2.78 Å", "top, eV": 3.12}, {"from": "A", "to": "A", "in which": "the guest moves 2.1 Å", "top, eV": 1.15}]}, "run_times": ["r²SCAN relaxation of the perfect supercell, in our DFT code (128 atoms): 149 s on 16 vCPUs (AMD EPYC).", "r²SCAN single points at the full cutoff, on the fine mesh with a search for lower electronic states, and on the coarse mesh, in our DFT code, 2 runs (127 to 128 atoms): 1,585 to 1,845 s each on 16 vCPUs (AMD EPYC).", "single points in PBEsol, RPBE, optB86b-vdW, in our DFT code, 2 runs (127 to 128 atoms): 244 to 515 s each on 8 vCPUs (AMD EPYC, Intel Xeon).", "relaxations of a reference crystal or molecule in each functional, in our DFT code, 6 runs (1 to 8 atoms): 4 to 27 s each on 8 vCPUs (AMD EPYC, Intel Xeon).", "a search for forms and paths with the learned potential PET-OMat-S 1.0, which only proposes structures (127 atoms): 451 s on 8 vCPUs (Intel Xeon).", "a stretch of the search for the lowest path, which is many r²SCAN relaxations and elastic bands, in our DFT code (127 atoms): 281 s on one H100.", "r²SCAN single points at the full cutoff, on the fine mesh with a search for lower electronic states, and on the coarse mesh, in our DFT code, 7 runs (127 to 128 atoms): 43 to 53 s each on one H100.", "single points in PBEsol, RPBE, optB86b-vdW, in our DFT code, 2 runs (127 to 128 atoms): 16 to 45 s each on one H100.", "a search for single sites' forms with the learned potential PET-OMat-S 1.0, which only proposes structures, 2 runs (127 to 128 atoms): 133 to 519 s each on 4 vCPUs (AMD EPYC).", "r²SCAN relaxations of one site, in our DFT code, 2 runs (127 to 128 atoms): 580 to 604 s each on 8 vCPUs (AMD EPYC, Intel Xeon)."]}